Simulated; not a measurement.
{"formula": "EuGa2(SeO3)4", "space_group": "P2/m", "property": "magnetic ordering temperature, exchange couplings and magnons", "method": {"name": "r²SCAN+U (U = 5.4 eV on Eu) linear response, with a classical Monte Carlo", "program": "The DFT code and UppASD 6.0.2", "known_error": "It gave 0.5 to 2.9 times the measured one, and came within a quarter for none."}, "notes": ["These values belong to the calculated collinear order, which may well not be the real one, and another order would have others.", "The spins are turned slightly, with all the electrons free to relax, and the energy is mapped on E = −Σ J e·e over pairs of unit vectors, so a positive J favours parallel spins.", "The Curie–Weiss temperature is much rougher than an ordering temperature, and can have the wrong sign where couplings compete.", "A coupling's neighbours are the number of such pairs that an atom of its first site has, on average.", "With the same couplings, quantum spins S would have mean-field and Curie–Weiss temperatures (S + 1)/S times as large as these classical ones.", "The model leaves out the spins' dipolar energy, which matters where they order at a few kelvin.", "With a U the couplings and magnons may still be too strong. Classical spins order too low, which can hide that in the temperature.", "The remaining notes are on the crystal's structure and ground state.", "r²SCAN can make the volume of a compound of divalent Eu 5% too small.", "r²SCAN puts europium's filled 4f states too high, so the real gap may be much wider than r²SCAN's.", "r²SCAN can choose the wrong magnetic order, or give one to a crystal that really has none."], "caution": "The crystal's structure or ground state is in some doubt; see the notes after the results.", "values": {"curie_temperature_K": 0.17, "mean_field_temperature_K": 0.56, "curie_weiss_temperature_K": 0.56, "model_keeps_the_order": true, "magnon_bandwidth_meV": 0.083, "mean_spins_with_what_they_induce_μB": {"Eu": 7.0}, "chief_couplings": [{"pair": "Eu–Eu", "distance_Å": 5.32, "neighbours": 2, "J_meV": 0.07}]}, "structure": {"cell": {"a": 7.021, "b": 5.319, "c": 7.098, "beta": 91.49}, "sites": [["Eu", "1a", 0, 0, 0], ["Ga", "1c", 0, 0, 0.5], ["Ga", "1e", 0.5, 0.5, 0], ["Se", "2m", 0.4139, 0, 0.7785], ["Se", "2n", 0.2081, 0.5, 0.3946], ["O", "2m", 0.2704, 0, 0.5844], ["O", "2n", 0.3983, 0.5, 0.2564], ["O", "4o", 0.0708, 0.2536, 0.3077], ["O", "4o", 0.3176, 0.2373, 0.9131]], "relaxed_in": "r²SCAN", "starting_structure": "a guess, made by putting other elements into another crystal's structure, and relaxing or resizing it with learned potentials"}, "ground_state": {"method": "r²SCAN", "program": "dft", "energy_above_hull_meV_per_atom": 15, "magnetic_order": "ferromagnetic", "kind_of_order_is_decided_in_this_method": false}, "notes_on_the_results": {"notes": ["Europium's couplings are weak, so they can be sensitive to the PAW data, to the U, and to the orbitals on which that acts, which here are orthogonalised pseudo-atomic ones.", "In this calculation it is an insulator.", "All of one atom's couplings add up to: Eu +0.14 meV. The model fades them out between 7 and 14 Å, and each sum is of the faded ones, though the chief couplings are given whole.", "In the model this order is stable against every small turn, so no spiral, canting or other order lies lower.", "The magnons are from linear spin-wave theory without anisotropy, and the long waves' energy doesn't go as the square of their wavevector, so no stiffness is given for them.", "The response is on a k-mesh of 64 points, with a smearing of 0.05 eV.", "The remaining notes are on the crystal's structure and ground state.", "The magnetic order is undecided, since the lowest states are too close to rank with confidence.", "The gap depends on the order: in r²SCAN and on the same k-points, another state, with opposed spins and no net moment, has a gap that is 0.06 eV wider."]}, "run_times": {"this_property": ["r²SCAN+U single point (19 atoms, 54 k-points, spin-polarised, light settings): 10 s on 16 vCPUs (Intel Xeon).", "r²SCAN+U single point with exchange couplings (19 atoms, 64 k-points, spin-polarised): 11 min on 4 vCPUs (Intel Xeon).", "UppASD, classical Heisenberg Monte Carlo temperature scan with the model's ground state and spin waves (1 spin and 18 couplings per cell, supercells of some thousands of spins): 61 s on 2 vCPUs (Intel Xeon).", "Together these used 48 vCPU-minutes."]}}